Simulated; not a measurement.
{"formula": "PtCuZn3", "space_group": "C2/c", "property": "relaxed structure and formation energy", "method": {"name": "r²SCAN", "program": "our DFT code", "known_error": "On alloys and other crystals with few anions or none in our tests, it missed measured formation enthalpies by 0.05 eV per atom and volumes by 1.5% on average. Its competing phases and elements may have used any of our builds. Put on one zero, their energies agreed within 0.13 meV per atom in nine of ten, but about one magnetic run in fifty ended in another state."}, "notes": ["A learned potential took the relaxation's first steps, and DFT finished it. No distortion of lower symmetry was looked for, except any that an order of spins or orbitals brings, so the crystal may be unstable against one.", "The values with spin–orbit coupling rest on a further run, with no atom moved. All the others leave it out. In our tests on six compounds, our DFT code and VASP differed by 0.01 eV per atom on average in the coupling's effect on the formation energy.", "The hull is built from a list of measured and predicted phases of these elements, in the same method. Most of those were relaxed by a learned potential and then loosely by DFT, which in a few left the potential's cell as it was.", "In our tests the cohesive energies of 22 transition metals missed by 0.4 eV per atom on average, and a compound carries its elements' errors in proportion.", "The states at the Fermi level are averaged over about 0.1 eV.", "A label such as Zn1 counts that element's sites, in the structure's order.", "The formation energy is relative to fcc Pt, fcc Cu and hcp Zn.", "Our list of phases has no other structure of this formula, so none was compared."], "values": {"formation_energy_eV_per_atom": -0.332, "energy_above_hull_meV_per_atom": 28, "cohesive_energy_eV_per_atom": 3.13, "band_gap_eV": 0.0, "states_at_fermi_level_per_eV_per_atom": 0.29, "unenhanced_sommerfeld_coefficient_mJ_per_K2_per_mol_of_atoms": 0.69, "density_g_per_cm3": 11.2, "volume_Å3_per_atom": 13.49, "magnetic_order": "none", "formation_energy_with_spin_orbit_eV_per_atom": -0.32, "band_gap_with_spin_orbit_eV": 0.0, "states_at_fermi_level_with_spin_orbit_per_eV_per_atom": 0.29, "dimensions_of_bonding": 3, "is_polar": false, "nearest_neighbours_Å": {"Cu–Zn": 2.63, "Pt–Zn": 2.65}, "neighbours": {"Pt": "9 Zn (6 at 2.65, 2 at 2.66 and 1 at 2.72 Å) and 3 Cu (2 at 2.71 and 1 at 2.73 Å) [cuboctahedron]", "Cu": "9 Zn at 2.63 to 2.71 Å and 3 Pt (2 at 2.71 and 1 at 2.73 Å) [cuboctahedron]", "Zn1": "3 Cu (2 at 2.63 and 1 at 2.71 Å), 2 Pt at 2.65 Å and 7 Zn (4 at 2.67, 1 at 2.70 and 2 at 2.71 Å) [cuboctahedron]", "Zn2": "4 Pt (2 at 2.65 and 2 at 2.66 Å), 4 Cu at 2.66 Å and 4 Zn (2 at 2.70 and 2 at 2.71 Å) [cuboctahedron]", "Zn3": "2 Cu at 2.64 Å, 3 Pt (2 at 2.65 and 1 at 2.72 Å) and 7 Zn at 2.66 to 2.71 Å [cuboctahedron]"}, "shortest_distances_of_other_pairs_Å": {"Pt–Pt": 3.84, "Cu–Cu": 3.86}, "lowest_mixture_of_other_formulas": [{"formula": "PtZn3", "space_group": "I4/mmm", "share_of_atoms": 0.6, "formation_energy_eV_per_atom": -0.441, "structure_is_from": "the Materials Project"}, {"formula": "Cu3Zn", "space_group": "Pm-3m", "share_of_atoms": 0.2, "formation_energy_eV_per_atom": -0.076, "structure_is_by_analogy": true}, {"formula": "PtCuZn2", "space_group": "I4/mmm", "share_of_atoms": 0.2, "formation_energy_eV_per_atom": -0.401, "structure_is_from": "Alexandria"}], "energy_above_that_mixture_meV_per_atom": 28}, "structure": {"cell": {"a": 4.566, "b": 13.568, "c": 4.555, "beta": 107.07}, "sites": [["Pt", "4e", 0, 0.15, 0.25], ["Cu", "4e", 0, 0.3514, 0.25], ["Zn", "4e", 0, 0.5511, 0.25], ["Zn", "4e", 0, 0.7503, 0.25], ["Zn", "4e", 0, 0.9494, 0.25]], "relaxed_in": "r²SCAN", "before_relaxation": {"source": "a calculated one from the Alexandria database", "space_group": "C2/c", "cell": {"a": 4.672, "b": 13.679, "c": 4.637, "beta": 108.18}, "sites": [["Pt", "4e", 0, 0.1496, 0.25], ["Cu", "4e", 0, 0.3507, 0.25], ["Zn", "4e", 0, 0.5516, 0.25], ["Zn", "4e", 0, 0.7502, 0.25], ["Zn", "4e", 0, 0.9495, 0.25]]}}, "notes_on_the_results": {"notes": ["No lower state came from starting with parallel spins."]}, "run_times": {"relaxation_and_ground_state": ["The learned potential PET-MAD, first guess at the structure, which DFT may not use (10 atoms): 12 s on 4 vCPUs (Intel Xeon).", "Our DFT code, r²SCAN single point, 2 runs (10 atoms): 14 s (60 k-points, spin-polarised) and 15 s (240 k-points, light settings) on 4 vCPUs (AMD EPYC).", "Our DFT code, r²SCAN single point, 3 runs (10 atoms): from 8 s (240 k-points, spin-polarised, light settings) to 15 s (675 k-points) on 16 vCPUs (AMD EPYC), summing to 32 s.", "Our DFT code, r²SCAN relaxation, 2 runs (10 atoms): 11 s (320 k-points, 7 steps) and 26 s (675 k-points, 6 steps) on 16 vCPUs (AMD EPYC).", "Our DFT code, r²SCAN single point with band energies (10 atoms, 360 k-points, bands at 481 k-points): 24 s on 16 vCPUs (AMD EPYC).", "Our DFT code, r²SCAN single point with density of states (10 atoms, 160 k-points, 1,280-point k-mesh for the density of states): 8 s on 16 vCPUs (AMD EPYC).", "Our DFT code, r²SCAN+SOC single point with density of states (10 atoms, 160 k-points, 1,280-point k-mesh for the density of states): 53 s on 16 vCPUs (AMD EPYC).", "Together these used 44 vCPU-minutes."]}}